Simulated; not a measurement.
{"formula": "LaInGeS4", "space_group": "P2_1", "property": "orbital make-up of the electronic states", "method": {"name": "r²SCAN+rVV10, with Löwdin's projections of the states", "program": "our DFT code", "known_error": "In our tests on 61 crystals, our DFT code and VASP agreed within 0.05 eV on a centre and 1 point on a share nine times in ten, but another choice of orbitals often changes a share by 10 to 60% of itself, and typically moves a centre by 0.1 eV, or by 0.3 for an early metal's d and 0.7 for a metal's p."}, "notes": ["Our DFT code projects the states on free atoms' orbitals, made orthogonal by Löwdin's method, and our own script averages over energy, so counts and shares are approximate.", "A shell's centre is the mean energy of the middle 80% of its filled states, over all its element's atoms, and its marks are the means around their 10% and 90% points. Its count includes its share of the bonds, so a formally empty shell has one too.", "Energies are from the valence-band top, and states are counted down to −12 eV, or −17 for La 5d, In 5s, In 5p, Ge 4s, Ge 4p and S 3p. A shell may have gaps between its marks, so its centre is a mean and needn't be a level. Weight in a distant band can pull a mark far out, and the centre too.", "The shares of the highest filled and the lowest empty state are means over any states that are degenerate with them. Those within 0.3 eV can differ, since a flatter band nearby can outweigh that state.", "The rest of the states lies in shells that aren't named, such as most elements' outer s, or in no orbital, as between the atoms. Most metals' empty p shells aren't projected on, so their neighbours' counts and shares take in part of that weight.", "The d shell of La is wide enough to take in part of the neighbours' states, so its weight in the filled states can be too high.", "The f shell of La is empty in the free atom, so its count is mixed in from other states, and its weight in the filled states depends much on the projection.", "r²SCAN puts the empty f levels of La too low, so their share of the lowest empty states can be too high.", "These states are calculated without spin–orbit coupling, which would split In 5p.", "The remaining notes are on the crystal's structure and ground state.", "The gap in r²SCAN+rVV10 is typically 20 to 30% too narrow, by our tests."], "caution": "The crystal's structure or ground state is in some doubt; see the notes after the results.", "values": {"filled_shells": {"La 5d": {"electrons_per_atom": 1.7, "centre_eV": null, "lower_mark_eV": null, "upper_mark_eV": -1.5}, "La 4f": {"electrons_per_atom": 0.2, "centre_eV": -1.91, "lower_mark_eV": -3.9, "upper_mark_eV": -0.8}, "In 5s": {"electrons_per_atom": 1.9, "centre_eV": -2.52, "lower_mark_eV": -5.2, "upper_mark_eV": -0.4}, "In 5p": {"electrons_per_atom": 0.9, "centre_eV": null, "lower_mark_eV": null, "upper_mark_eV": -1.1}, "Ge 4s": {"electrons_per_atom": 1.2, "centre_eV": -10.37, "lower_mark_eV": -14.4, "upper_mark_eV": -6.8}, "Ge 4p": {"electrons_per_atom": 2.2, "centre_eV": null, "lower_mark_eV": null, "upper_mark_eV": -3.2}, "S 3p": {"electrons_per_atom": 4.6, "centre_eV": -2.65, "lower_mark_eV": -5.4, "upper_mark_eV": -1.2}}, "shares_within_0.3_eV_of_the_valence_band_top_percent": {"S 3p": 46, "In 5s": 40, "In 5p": 4, "La 5d": 3, "La 4f": 2, "Ge 4p": 2, "the rest": 4}, "shares_within_0.3_eV_of_the_conduction_band_bottom_percent": {"La 5d": 25, "Ge 4s": 22, "S 3p": 22, "In 5p": 16, "La 4f": 6, "Ge 4p": 1, "In 5s": 1, "the rest": 8}, "shares_of_the_highest_filled_state_percent": {"S 3p": 48, "In 5s": 40, "In 5p": 3, "La 4f": 2, "La 5d": 2, "Ge 4p": 1, "the rest": 3}, "shares_of_the_lowest_empty_state_percent": {"La 5d": 29, "S 3p": 26, "Ge 4s": 23, "In 5p": 10, "La 4f": 4, "Ge 4p": 1, "the rest": 7}}, "structure": {"cell": {"a": 6.658, "b": 6.712, "c": 8.517, "beta": 107.42}, "sites": [["La", "2a", 0.2355, 0, 0.0554], ["In", "2a", 0.2801, 0.0933, 0.5676], ["Ge", "2a", 0.2111, 0.5316, 0.8064], ["S", "2a", 0.0244, 0.2744, 0.2364], ["S", "2a", 0.0147, 0.2599, 0.7778], ["S", "2a", 0.4046, 0.5675, 0.0688], ["S", "2a", 0.4103, 0.5181, 0.6423]], "relaxed_in": "r²SCAN+rVV10", "starting_structure": "a calculated one from the Open Quantum Materials Database"}, "ground_state": {"method": "r²SCAN+rVV10", "program": "our DFT code", "energy_above_hull_meV_per_atom": 126, "magnetic_order": "none"}, "notes_on_the_results": {"notes": ["Part of La 5d lies far down, among the s bands, which pull its lower mark down to −12.5 eV, and can pull its centre too, which comes out at −3.90 eV, so neither is given as a value.", "Part of In 5p lies far down, among the s bands, which pull its lower mark down to −13.2 eV, and can pull its centre too, which comes out at −4.52 eV, so neither is given as a value.", "Part of Ge 4p lies far down, among the s bands, which pull its lower mark down to −12.7 eV, and can pull its centre too, which comes out at −6.82 eV, so neither is given as a value.", "The remaining notes are on the crystal's structure and ground state.", "The crystal's relaxation moved far from the starting structure."]}, "run_times": {"this_property": ["Our DFT code, r²SCAN+rVV10 single point with density of states (14 atoms, 48 k-points, 567-point k-mesh for the density of states): 68 s on 16 vCPUs (AMD EPYC)."]}}